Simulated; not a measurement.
{"formula": "LaNi4Sn2", "space_group": "I4/mcm", "property": "relaxed structure and formation energy", "method": {"name": "r²SCAN", "program": "dft", "known_error": "On alloys and other crystals with few anions or none in our tests, it missed measured formation enthalpies by 0.05 eV per atom and volumes by 1.5% on average. Its competing phases and elements may have used any of our builds. Put on one zero, their energies agreed within 0.13 meV per atom in nine of ten, but about one magnetic run in fifty ended in another state."}, "notes": ["A learned potential took the relaxation's first steps, and DFT finished it. No distortion of lower symmetry was looked for, except any that an order of spins or orbitals brings, so the crystal may be unstable against one.", "The values with spin–orbit coupling rest on a further run, with no atom moved. All the others leave it out.", "The hull is built from a list of measured and predicted phases of these elements, in the same method. Most of those were relaxed by a learned potential and then loosely by DFT, which in a few left the potential's cell as it was.", "In our tests the cohesive energies of 22 transition metals missed by 0.4 eV per atom on average, and a compound carries its elements' errors in proportion.", "The states at the Fermi level are averaged over about 0.1 eV.", "The formation energy is relative to double hcp La, ferromagnetic fcc Ni and grey Sn.", "Our list of phases has no other structure of this formula, so none was compared.", "The relaxed crystal is itself among the listed phases, one from the Materials Project.", "r²SCAN puts grey tin, the reference for Sn, about 0.1 eV per atom too far below white tin, the metal (against the real difference in Mehl et al., arXiv:2010.07168). So a metal's formation energy can be about 0.1 eV too high for each Sn atom, as our fit to measured intermetallics also finds, with a wide scatter. That changes its energy above the hull only where elemental Sn is a competing phase."], "structure": {"cell": {"a": 7.711, "c": 7.883}, "sites": [["La", "4a", 0, 0, 0.25], ["Ni", "16l", 0.1341, 0.6341, 0.1615], ["Sn", "8h", 0.338, 0.838, 0]], "relaxed_in": "r²SCAN", "before_relaxation": {"source": "a calculated one from the Materials Project", "space_group": "I4/mcm", "cell": {"a": 7.77, "c": 7.926}, "sites": [["La", "4a", 0, 0, 0.25], ["Ni", "16l", 0.1381, 0.6381, 0.164], ["Sn", "8h", 0.3408, 0.8408, 0]]}}, "values": {"formation_energy_eV_per_atom": -0.404, "energy_above_hull_meV_per_atom": 8, "cohesive_energy_eV_per_atom": 4.56, "band_gap_eV": 0.0, "states_at_fermi_level_per_eV_per_atom": 0.56, "unenhanced_sommerfeld_coefficient_mJ_per_K2_per_mol_of_atoms": 1.32, "density_g_per_cm3": 8.66, "volume_Å3_per_atom": 16.74, "magnetic_order": "none", "formation_energy_with_spin_orbit_eV_per_atom": -0.405, "band_gap_with_spin_orbit_eV": 0.0, "states_at_fermi_level_with_spin_orbit_per_eV_per_atom": 0.57, "dimensions_of_bonding": 3, "is_polar": false, "nearest_neighbours_Å": {"Ni–Ni": 2.49, "Ni–Sn": 2.56, "La–Ni": 3.08}, "neighbours": {"La": "8 Ni at 3.08 Å, 8 Sn at 3.50 Å and 2 La at 3.94 Å", "Ni": "5 Ni (3 at 2.49 to 2.55 and 2 at 2.89 to 2.92 Å), 4 Sn (1 at 2.56, 2 at 2.62 and 1 at 2.69 Å) and 2 La at 3.08 Å", "Sn": "8 Ni (2 at 2.56, 4 at 2.62 and 2 at 2.69 Å) and 4 La at 3.50 Å"}, "shortest_distances_of_other_pairs_Å": {"Sn–Sn": 3.53}, "lowest_mixture_of_other_formulas": [{"formula": "LaNi2Sn2", "space_group": "P2_1/m", "share_of_atoms": 0.714, "formation_energy_eV_per_atom": -0.578, "structure_is_from": "OQMD"}, {"formula": "Ni", "share_of_atoms": 0.286}], "energy_above_that_mixture_meV_per_atom": 8}, "notes_on_the_results": {"notes": ["No lower state came from starting with parallel or opposed spins."]}, "run_times": {"relaxation_and_ground_state": ["The learned potential PET-OMat, first guess at the structure, which DFT may not use (14 atoms): 9 s on 4 vCPUs (AMD EPYC).", "r²SCAN single point, 8 runs (14 atoms): from 14 s (192 k-points, light settings) to 44 s (192 k-points, spin-polarised, light settings) on 4 vCPUs (AMD EPYC), summing to 3.8 min.", "r²SCAN single point, 3 runs (14 atoms, 192 k-points, spin-polarised, light settings): 10 to 18 s each on 16 vCPUs (AMD EPYC), summing to 43 s.", "r²SCAN relaxation (14 atoms, 192 k-points, 5 steps): 17 s on 16 vCPUs (AMD EPYC).", "r²SCAN single point with band energies (14 atoms, 192 k-points, bands at 94 k-points): 13 s on 16 vCPUs (AMD EPYC).", "r²SCAN single point with density of states (14 atoms, 5×5×5 k-mesh, 10×10×10 k-mesh for the density of states): 13 s on 16 vCPUs (AMD EPYC).", "r²SCAN+SOC single point with density of states (14 atoms, 5×5×5 k-mesh, 10×10×10 k-mesh for the density of states): 35 s on 16 vCPUs (AMD EPYC).", "Together these used 48 vCPU-minutes."]}}